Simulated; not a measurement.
{"formula": "Ca5Mg", "space_group": "Cmmm", "property": "electric field gradients and quadrupole couplings", "method": {"name": "r²SCAN", "program": "dft", "known_error": "In our tests on 74 crystals, 83 quadrupole couplings of various elements lay typically 10% from the measured ones, and within 25% four times in five, though small ones can be far off."}, "notes": ["The gradients are for atoms at rest. Vzz is the tensor's principal value of largest size. A coupling is the size of eQVzz/h, for the isotope's tabulated quadrupole moment Q (Stone, IAEA, INDC(NDS)-0833, 2021). A site's number counts its element's sites in the structure's order."], "caution": "Some of these results are doubtful; see the notes after them.", "structure": {"cell": {"a": 5.343, "b": 15.989, "c": 5.455}, "sites": [["Ca", "2a", 0, 0, 0], ["Ca", "4i", 0, 0.3378, 0], ["Ca", "4j", 0, 0.1581, 0.5], ["Mg", "2c", 0.5, 0, 0.5]], "relaxed_in": "r²SCAN", "starting_structure": "a calculated one from the Alexandria database"}, "values": {"sites": {"Ca1": {"Vzz_1e21_V_per_m2": 0.09, "asymmetry": 0.98, "isotope": "43Ca", "quadrupole_coupling_size_MHz": 0.084, "highest_NQR_line_MHz": 0.016}, "Ca2": {"Vzz_1e21_V_per_m2": 0.22, "asymmetry": 0.44, "isotope": "43Ca", "quadrupole_coupling_size_MHz": 0.215, "highest_NQR_line_MHz": 0.045}, "Ca3": {"Vzz_1e21_V_per_m2": -0.08, "asymmetry": 0.8, "isotope": "43Ca", "quadrupole_coupling_size_MHz": 0.08, "highest_NQR_line_MHz": 0.016}, "Mg": {"Vzz_1e21_V_per_m2": 0.04, "asymmetry": 0.13, "Vzz_axis": "along b", "isotope": "25Mg", "quadrupole_coupling_size_MHz": 0.21, "highest_NQR_line_MHz": 0.063}}}, "ground_state": {"method": "r²SCAN", "program": "dft", "energy_above_hull_meV_per_atom": 35, "magnetic_order": "none"}, "notes_on_the_results": {"notes": ["At Mg, a coarser mesh of k-points changes the gradient by 28%.", "At Ca1, Ca2 and Ca3, a coarser mesh of k-points may change the gradient by up to a quarter, or by 0.04 × 10²¹ V/m² where it is small.", "Where the asymmetry is near 1, Vzz's sign and axis say little."]}, "run_times": {"this_property": ["r²SCAN single point with electric field gradients (6 atoms, 1,728 k-points): 8 s on 16 vCPUs (AMD EPYC).", "r²SCAN single point with electric field gradients (6 atoms, 768 k-points): 22 s on 4 vCPUs (Intel Xeon).", "Together these used 3.6 vCPU-minutes."]}}